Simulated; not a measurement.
{"formula": "YZnSi", "space_group": "P-6m2", "property": "optical response and colour of a metal", "method": {"name": "r²SCAN", "program": "dft", "known_error": "In our tests on 21 metals, its reflectance near 633 nm missed the measured one by 4 percentage points in the median, but by 19 to 28 in copper, TiN and AuAl₂, and in an earlier test by 38 in VN."}, "notes": ["The spectrum is that of independent particles, without local fields or spin–orbit coupling. The free electrons' damping isn't calculated, but taken as 0.1 eV. The transitions between bands are smeared by 0.1 eV, and their lifetimes, which would smooth peaks and dips, are left out.", "A reflectance is a flat surface's at normal incidence, and the colour is that of its mirror reflection in daylight. They and ε are means over polarisations. The film is free-standing and has that mean ε, and the sunlight is AM1.5G. The sphere is far smaller than the wavelength, and a value for a range is a mean over photon energy. The dip is the lowest clear local minimum from 390 to 750 nm, and its place is only rough.", "The lowest plasmon is taken as the first energy at which ε₁ rises through zero with an ε₂ under 2, or under 5 if that zero is sharp. The strongest peak of energy loss can lie far higher. Over 8 eV ε₁ often grazes zero, so the plasmon can be many eV wide, and another zero could have counted. Its energy hasn't been tested against measurement."], "structure": {"cell": {"a": 4.083, "c": 4.07}, "sites": [["Y", "1a", 0, 0, 0], ["Zn", "1d", "1/3", "2/3", 0.5], ["Si", "1f", "2/3", "1/3", 0.5]], "relaxed_in": "r²SCAN", "starting_structure": "a calculated one from the Materials Project"}, "values": {"unscreened_plasma_energy_of_free_electrons_eV": 4.46, "least_unscreened_plasma_energy_over_polarisations_eV": 4.01, "polarisation_of_plasmon_and_onset": "across c", "lowest_plasmon_eV": 14.91, "interband_onset_eV": 0.86, "reflectance_percent": {"450 nm": 39, "550 nm": 47, "633 nm": 50, "650 nm": 51}, "permittivity_at_633_nm": {"ε1": 2.2, "ε2": 14}, "dip_in_reflectance": {"wavelength_nm": 420, "reflectance_percent": 38}, "interband_ε2": {"0.5 eV": 0.03, "0.75 eV": 1.3, "1 eV": 7.7, "1.25 eV": 12, "1.5 eV": 15, "2 eV": 12, "3 eV": 11, "5 eV": 11}, "colour_CIELAB": {"L*": 74, "a*": -2, "b*": 7, "C*": 7}, "sunlight_absorbed_by_an_opaque_piece_percent": 53, "daylight_through_a_10_nm_film_percent": 29, "width_of_hyperbolic_range_eV": 0.0, "absorption_of_a_small_sphere_in_water_um2_per_um3": {"400 to 700 nm": 15, "700 to 1350 nm": 5.9}, "mean_interband_ε2_from_800_to_2500_nm": 7.4}, "ground_state": {"method": "r²SCAN", "program": "dft", "energy_above_hull_meV_per_atom": 0, "magnetic_order": "none"}, "notes_on_the_results": {"notes": ["The free electrons' plasma energy is 4.46 eV (4.7 across c and 4.0 along c). The plasmon is given for light polarised across c, where the crystal conducts best. That polarisation's ε₁ first rises through zero at 0.90 eV, but with an ε₂ of 5.2 that is too damped to count as a plasmon. The lowest zero that is sharp, or has little loss, is the plasmon at 14.91 eV.", "Up to 8 eV, the mean ε₂ of the transitions between bands has local peaks of 21 at 1.8 eV, 18 at 2.3 eV and 16 at 3.9 eV. For light polarised across c, the ε₂ of the transitions between bands first reaches 1 at 0.86 eV. A clear window, in which it stays under 1 just above the plasmon, is looked for only where the plasmon lies under 5 eV.", "At 633 nm, by axis, ε is −4.3 + 17i across c and 15 + 6.6i along c. Depending on the polarisation, it reflects 57% across c and 38% along c, a contrast of 19 points.", "Between 0.5 and 5 eV, a small sphere of it in water absorbs with its most prominent peak at 0.86 eV, where its cross-section for each volume is 16 μm² per μm³ and ε is −3.9 + 4.5i for the polarisation that absorbs most. By 5 eV that cross-section has risen further, to 50. The sphere's plasmon needs ε₁ near −3.5 and a small ε₂.", "From 4.03 eV to 4.45 eV, ε₁ is negative for one polarisation and positive for another, and that is the widest of several such stretches. But to count as hyperbolic it has to be larger in size than ε₂ in both, and no such range is 0.05 eV wide. Within that stretch it comes nearest at 4.41 eV, where ε is −1.5 + 15i across c and 1.2 + 12i along c."]}, "run_times": {"this_property": ["r²SCAN single point with independent-particle optics (3 atoms, 11×11×11 k-mesh, 37 bands, k·p interpolation between the k-points): 24 s on 4 vCPUs (AMD EPYC)."]}}